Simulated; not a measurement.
{"material": "amorphous Ge₄₉S₅₁", "family": "selector and phase-change alloys", "design": {"base": "S", "second": "Ge", "second_percent": 49, "third": null, "third_percent": 0, "fourth": null, "fourth_percent": 0}, "nominal_atomic_percent": {"Ge": 49.0, "S": 51.0}, "method": "A learned potential (a NEP) cooled 6 melts of about 100 atoms (starting temperature 1200 K) at 0.7 K/ps, under 0.3 GPa, and another, PET-MAD, annealed them. r²SCAN+rVV10 then relaxed each glass's atoms and volume at 0 K. The melts were cooled under a load, which was chosen to bring six trial glasses near their measured densities. So fast a quench leaves more disorder than a real glass has, and the composition may really crystallise or unmix. VASP then calculated the cells in r²SCAN+rVV10 at one k-point, without spin. A cell counts as relaxed if no force is over 0.15 eV/Å. A learned potential proposes how the ions follow a strain or a field, and directions in which it slides are pinned. That can leave one cell's modulus a fifth too high. The moduli are Voigt's averages, an upper bound. Neighbours are counted within 0.4 Å of the sum of their covalent radii but not across four-membered rings, and their means are over the atoms. The mean bond length averages each kind of bond's median. The formation energy is from the elements' crystals and molecules, whose runs had their own cutoff and k-meshes, with no correction. The electrons' responses are plain r²SCAN's. The spectrum is of independent electrons on a finer mesh, with the empty bands raised by HSE06's shift. Tauc's line is fitted where α is 100,000 to 400,000 per cm. The index is at 1550 nm, from that spectrum alone. The index leaves out the defects' absorption, below the Tauc gap or under 0.25 eV in r²SCAN. A nearly gapless cell's index can be a fifth from the others'.", "check_against_measurements": {"summary": "Against measurements on chalcogenide films and glasses, this method's mean error, and its root-mean-square error in a change, were: density 3% low and 4% (32 cases, and 1 with no value); Young's modulus 14% low and 20% (32 cases); index 7% high and 11% (18 cases); dielectric constant κ 4% high and 24% (8 cases, and 2 with no value); Tauc gap 22% low and 29% (27 cases). Over amorphous materials of all sorts, they were 1% high and 2% for 50 bond lengths, and 1% high and 13% for 53 coordination numbers. Between like materials the Tauc gap did no better than predicting no change. There were too few cases to judge dielectric constant κ. No formation energy or thermal conductivity was compared.", "properties": {"density": {"bar": "met", "least_change_taken_as_resolved": "10%"}, "Young's modulus": {"bar": "missed, with an error in a change of 20%, against a bar of 13% and 44% for predicting no change", "least_change_taken_as_resolved": "22%"}, "refractive index": {"bar": "missed, with an error in a change of 11%, against a bar of 3.5% and 22% for predicting no change", "least_change_taken_as_resolved": "13%"}, "mean bond length": {"bar": "missed, with an error in a change of 2.7% among films, against a bar of 2% and 22% for predicting no change", "least_change_taken_as_resolved": "4%"}, "mean coordination number": {"bar": "missed, with an error in a change of 13% (15% among films), against a bar of 10% and 69% for predicting no change", "least_change_taken_as_resolved": "17%"}}, "failed": {"Tauc gap, between like materials": "an error in a change of 29%, against a bar of 9% and 24% for predicting no change"}}, "remarks": ["Tauc's line is fitted to the cells' mean r²SCAN spectrum of independent electrons, raised by that much, where α is 100,000 to 400,000 cm⁻¹."], "density_g_per_cm3": {"mean": 3.666, "standard_error": 0.015, "cells": 6}, "youngs_modulus_gpa": {"mean": 37.965, "standard_error": 1.586, "cells": 6}, "refractive_index": {"mean": 3.155, "standard_error": 0.06, "cells": 4}, "static_dielectric_constant": {"mean": 19.006, "standard_error": 1.042, "cells": 4}, "tauc_gap_ev": {"mean": 0.955, "standard_error": 0.05, "cells": 4}, "mean_coordination": {"mean": 2.953, "standard_error": 0.01, "cells": 6}, "mean_bond_length_angstrom": {"mean": 2.354, "standard_error": 0.008, "cells": 6}, "formation_energy_ev_per_atom": {"mean": -0.174, "standard_error": 0.003, "cells": 6}, "reuss_lower_bound_on_youngs_modulus_gpa": 35.731, "neighbours": {"Ge": {"Ge": {"number": 1.156, "median_distance_angstrom": 2.542}, "S": {"number": 2.435, "median_distance_angstrom": 2.309}}, "S": {"Ge": {"number": 2.34, "median_distance_angstrom": 2.309}}}, "spectrum": {"note": "Near and below the gap it includes the defect states that so fast a quench leaves.", "photon_energy_ev": [0.5, 1.0, 1.5, 2.0, 2.5, 3.0, 3.5, 4.0], "epsilon_2": [0.0, 2.303, 2.388, 3.998, 4.985, 6.162, 7.383, 8.577]}, "notes_on_the_results": {"remarks": ["HSE06's highest filled and lowest empty levels at Γ, which may be a defect's, lie 0.88, 0.77, 1.28, 1.02 eV apart in the cells. It puts the six levels on each side of the gap 0.41 eV further apart, on average, than r²SCAN does.", "The cells' own indices are 3.132, 3.262, 2.990, 3.230, and those cells' mean density is 3.662 g/cm³."]}, "run_times": ["melt and quench on a learned NEP in LAMMPS, and an anneal on PET-MAD-S 1.6, 6 runs (100 atoms): 829 to 928 s each on 4 vCPUs (Intel Xeon).", "r²SCAN+rVV10 relaxation in VASP, 6 runs (100 atoms): 353 to 1,541 s each on 16 vCPUs (AMD EPYC, Intel Xeon).", "r²SCAN response to a field in VASP, 4 runs (100 atoms): 1,248 to 2,606 s each on 16 vCPUs (AMD EPYC, Intel Xeon).", "r²SCAN+rVV10 force constants in VASP, 4 runs (100 atoms): 432 to 709 s each on 16 vCPUs (AMD EPYC, Intel Xeon).", "r²SCAN+rVV10 elastic constants in VASP, 6 runs (100 atoms): 592 to 1,098 s each on 16 vCPUs (AMD EPYC, Intel Xeon).", "HSE06 levels in VASP, 4 runs (100 atoms): 120 to 210 s each on 16 vCPUs (AMD EPYC, Intel Xeon).", "r²SCAN optical spectrum in VASP, 4 runs (100 atoms): 342 to 619 s each on 16 vCPUs (AMD EPYC, Intel Xeon)."]}